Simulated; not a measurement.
{"formula": "LaMgPdSn2", "space_group": "I-4m2", "property": "orbital make-up of the electronic states", "method": {"name": "r²SCAN, with Löwdin's projections of the states", "program": "our DFT code", "known_error": "In our tests on 61 crystals, our DFT code and VASP agreed within 0.05 eV on a centre and 1 point on a share nine times in ten, but another choice of orbitals often changes a share by 10 to 60% of itself, and typically moves a centre by 0.1 eV, or by 0.3 for an early metal's d and 0.7 for a metal's p."}, "notes": ["Our DFT code projects the states on free atoms' orbitals, made orthogonal by Löwdin's method, and our own script averages over energy, so counts and shares are approximate.", "A shell's centre is the mean energy of the middle 80% of its filled states, over all its element's atoms, and its marks are the means around their 10% and 90% points. Its count includes its share of the bonds, so a formally empty shell has one too.", "Energies are from the Fermi level, and states are counted down to −12 eV, or −17 for La 5d, Sn 5s and Sn 5p. A shell may have gaps between its marks, so its centre is a mean and needn't be a level. Weight in a distant band can pull a mark far out, and the centre too.", "Densities of states are of both spins, and are converged to about 5%, except beside narrow peaks and in dips. Those at the Fermi level are averaged over about 0.1 eV, so beside a steep edge they take in its tail.", "The rest of the states lies in shells that aren't named, such as most elements' outer s, or in no orbital, as between the atoms. Most metals' empty p shells aren't projected on, so their neighbours' counts and shares take in part of that weight.", "The d shell of La is wide enough to take in part of the neighbours' states, so its weight in the filled states and at the Fermi level can be too high.", "The f shell of La is empty in the free atom, so its count is mixed in from other states, and its weight in the filled states and at the Fermi level depends much on the projection.", "These states are calculated without spin–orbit coupling, which would split Sn 5p."], "structure": {"cell": {"a": 4.477, "c": 12.032}, "sites": [["La", "2a", 0, 0, 0], ["Mg", "2c", 0, 0.5, 0.25], ["Pd", "2d", 0, 0.5, 0.75], ["Sn", "4e", 0, 0, 0.3833]], "relaxed_in": "r²SCAN", "starting_structure": "a calculated one from the Alexandria database"}, "values": {"filled_shells": {"La 5d": {"electrons_per_atom": 2.2, "centre_eV": -2.11, "lower_mark_eV": -6.7, "upper_mark_eV": -0.4}, "La 4f": {"electrons_per_atom": 0.1, "centre_eV": -1.55, "lower_mark_eV": -4.5, "upper_mark_eV": -0.2}, "Pd 4d": {"electrons_per_atom": 9.4, "centre_eV": -3.05, "lower_mark_eV": -4.0, "upper_mark_eV": -1.7}, "Sn 5s": {"electrons_per_atom": 1.4, "centre_eV": -7.86, "lower_mark_eV": -9.2, "upper_mark_eV": -3.7}, "Sn 5p": {"electrons_per_atom": 3.2, "centre_eV": -2.66, "lower_mark_eV": -5.2, "upper_mark_eV": -0.8}}, "states_at_the_fermi_level_per_eV_per_atom": 0.26, "mean_states_per_eV_per_atom_in_ranges_from_the_fermi_level": {"−1.5 to 0 eV": 0.53, "−0.3 to 0 eV": 0.29, "0 to 0.3 eV": 0.22, "0 to 1.5 eV": 0.44}, "shares_at_the_fermi_level_percent": {"Sn 5p": 36, "La 5d": 36, "Pd 4d": 11, "La 4f": 5, "Sn 5s": 3, "the rest": 8}, "states_at_the_fermi_level_per_eV_per_atom_of_its_element": {"La 5d": 0.48, "La 4f": 0.071, "Pd 4d": 0.15, "Sn 5s": 0.019, "Sn 5p": 0.24}}, "ground_state": {"method": "r²SCAN", "program": "our DFT code", "energy_above_hull_meV_per_atom": 23, "magnetic_order": "none"}, "notes_on_the_results": {"notes": ["Within 1.5 eV of the Fermi level the density of states, per eV and atom and averaged over about 0.1 eV, is highest (0.88) at −1.25 eV. Within 1.5 eV of the Fermi level it is lowest (0.20) at +0.25 eV."]}, "run_times": {"this_property": ["Our DFT code, r²SCAN single point with density of states (5 atoms, 9×9×9 k-mesh, 16×16×16 k-mesh for the density of states): 20 s on 16 vCPUs (AMD EPYC)."]}}